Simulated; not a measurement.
{"formula": "Pd2Al5", "space_group": "C2/c", "property": "electric field gradients and quadrupole couplings", "method": {"name": "r²SCAN", "program": "our DFT code", "known_error": "In our tests on 74 crystals, 83 quadrupole couplings of various elements lay typically 10% from the measured ones, and within 25% four times in five, though small ones can be far off."}, "notes": ["The gradients are for atoms at rest. Vzz is the tensor's principal value of largest size. A coupling is the size of eQVzz/h, for the isotope's tabulated quadrupole moment Q (Stone, IAEA, INDC(NDS)-0833, 2021). A site's number counts its element's sites in the structure's order.", "The gradient at Pd is what is left of large parts that cancel. In our repeats of gradients over 0.3 × 10²¹ V/m² that passed our other checks, our DFT code's and VASP's sizes differed by over a quarter at 3 of 36 sites of Pd and 12 of 55 of Pt."], "caution": "Some of these results are doubtful; see the notes after them.", "structure": {"cell": {"a": 14.249, "b": 4.552, "c": 7.069, "beta": 104.3}, "sites": [["Pd", "8f", 0.1203, 0.1862, 0.0981], ["Al", "4e", 0, 0.8402, 0.25], ["Al", "8f", 0.0744, 0.3254, 0.4281], ["Al", "8f", 0.1979, 0.2813, 0.7972]], "relaxed_in": "r²SCAN", "starting_structure": "a calculated one from the Alexandria database"}, "values": {"sites": {"Pd": {"Vzz_1e21_V_per_m2": 1.95, "asymmetry": 0.96, "isotope": "105Pd", "quadrupole_coupling_size_MHz": 31.1, "highest_NQR_line_MHz": 8.29}, "Al1": {"Vzz_1e21_V_per_m2": -1.21, "asymmetry": 0.83, "Vzz_axis": "towards a neighbouring Pd", "isotope": "27Al", "quadrupole_coupling_size_MHz": 4.27, "highest_NQR_line_MHz": 1.16}, "Al2": {"Vzz_1e21_V_per_m2": 2.04, "asymmetry": 0.44, "Vzz_axis": "at 90° to its shortest bond (to Pd)", "isotope": "27Al", "quadrupole_coupling_size_MHz": 7.25, "highest_NQR_line_MHz": 2.1}, "Al3": {"Vzz_1e21_V_per_m2": -1.67, "asymmetry": 0.74, "Vzz_axis": "at 18° to its shortest bond (to Pd)", "isotope": "27Al", "quadrupole_coupling_size_MHz": 5.91, "highest_NQR_line_MHz": 1.63}}}, "ground_state": {"method": "r²SCAN", "program": "our DFT code", "energy_above_hull_meV_per_atom": 43, "magnetic_order": "none"}, "notes_on_the_results": {"notes": ["By Löwdin's projections, Al1's p orbital along the axis of Vzz holds 0.78 electrons, and the two across it 0.71 each on average; Al2's p orbital along the axis of Vzz holds 0.69 electrons, and the two across it 0.78 each on average; Al3's p orbital along the axis of Vzz holds 0.78 electrons, and the two across it 0.70 each on average. These counts move charge from anions to cations, so they compare only between sites with like neighbours, and to about 0.03 electron. In our tests an imbalance of under 0.2 electron followed the gradient poorly.", "At Pd, a coarser mesh of k-points may change the gradient by up to a quarter, or by 0.04 × 10²¹ V/m² where it is small.", "Where the asymmetry is near 1, Vzz's sign and axis say little."]}, "run_times": {"this_property": ["Our DFT code, r²SCAN single point with electric field gradients, 2 runs (14 atoms): 9 s (432 k-points) and 17 s (972 k-points) on 16 vCPUs (AMD EPYC).", "Our DFT code, r²SCAN single point (14 atoms, 432 k-points): 14 s on 16 vCPUs (AMD EPYC).", "Together these used 11 vCPU-minutes."]}}